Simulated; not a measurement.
{"formula": "VPt12Sn3", "space_group": "P4/mmm", "property": "relaxed structure and formation energy", "method": {"name": "r²SCAN", "program": "our DFT code", "known_error": "On magnetic metals in our tests, it missed measured formation enthalpies by 0.08 eV per atom and volumes by 2% on average. Its competing phases and elements may have used any of our builds. Put on one zero, their energies agreed within 0.13 meV per atom in nine of ten, but about one magnetic run in fifty ended in another state."}, "notes": ["A learned potential took the relaxation's first steps, and DFT finished it. No distortion of lower symmetry was looked for, except any that an order of spins or orbitals brings, so the crystal may be unstable against one.", "The values with spin–orbit coupling rest on a further run, with no atom moved and the spins started along c. All the others leave it out. In our tests on six compounds, our DFT code and VASP differed by 0.01 eV per atom on average in the coupling's effect on the formation energy.", "The hull is built from a list of measured and predicted phases of these elements, in the same method. Most of those were relaxed by a learned potential and then loosely by DFT, which in a few left the potential's cell as it was.", "In our tests the cohesive energies of 22 transition metals missed by 0.4 eV per atom on average, and a compound carries its elements' errors in proportion.", "The states at the Fermi level are averaged over about 0.1 eV.", "A label such as Pt1 counts that element's sites, in the structure's order.", "The formation energy is relative to bcc V, fcc Pt and grey Sn.", "Our list of phases has no other structure of this formula, so none was compared.", "r²SCAN puts grey tin, the reference for Sn, about 0.1 eV per atom too far below white tin, the metal (against the real difference in Mehl et al., arXiv:2010.07168). So a metal's formation energy can be about 0.1 eV too high for each Sn atom, as our fit to measured intermetallics also finds, with a wide scatter. That changes its energy above the hull only where elemental Sn is a competing phase.", "r²SCAN can give a metal moments that are too large, or that the real one lacks, and can choose the wrong order."], "caution": "Some of these results are doubtful; see the notes after them.", "values": {"formation_energy_eV_per_atom": -0.422, "energy_above_hull_meV_per_atom": 4, "cohesive_energy_eV_per_atom": 5.59, "band_gap_eV": 0.0, "states_at_fermi_level_per_eV_per_atom": 0.38, "unenhanced_sommerfeld_coefficient_mJ_per_K2_per_mol_of_atoms": 0.9, "density_g_per_cm3": 17.89, "volume_Å3_per_atom": 15.94, "magnetic_order": "ferromagnetic", "kind_of_order_is_decided_in_this_method": false, "net_moment_μB_per_formula_unit": 1.28, "formation_energy_with_spin_orbit_eV_per_atom": -0.387, "band_gap_with_spin_orbit_eV": 0.0, "states_at_fermi_level_with_spin_orbit_per_eV_per_atom": 0.43, "dimensions_of_bonding": 3, "is_polar": false, "nearest_neighbours_Å": {"Pt–Pt": 2.74, "V–Pt": 2.74, "Pt–Sn": 2.82}, "neighbours": {"V": "12 Pt (8 at 2.74 and 4 at 2.82 Å) [cuboctahedron]", "Pt1": "8 Pt at 2.74 Å and 4 V at 2.82 Å [cuboctahedron]", "Pt2 and Pt3": "4 Sn at 2.82 Å and 8 Pt at 2.85 to 2.87 Å [cuboctahedron]", "Pt4": "2 V at 2.74 Å, 8 Pt (2 at 2.74, 4 at 2.82 and 2 at 2.87 Å) and 2 Sn at 2.87 Å [cuboctahedron]", "Pt5": "8 Pt (4 at 2.82 and 4 at 2.85 Å) and 4 Sn at 2.85 Å [cuboctahedron]", "Sn1 and Sn2": "12 Pt at 2.82 to 2.87 Å [cuboctahedron]"}, "shortest_distances_of_other_pairs_Å": {"V–Sn": 3.94, "V–V": 3.99, "Sn–Sn": 3.99}, "lowest_mixture_of_other_formulas": [{"formula": "Pt3Sn", "space_group": "Pm-3m", "share_of_atoms": 0.75, "formation_energy_eV_per_atom": -0.393, "structure_is_from": "the Materials Project"}, {"formula": "VPt3", "space_group": "Pm-3m", "share_of_atoms": 0.25, "formation_energy_eV_per_atom": -0.524, "structure_is_from": "the Materials Project"}], "energy_above_that_mixture_meV_per_atom": 4}, "structure": {"cell": {"a": 3.99, "c": 16.015}, "sites": [["V", "1a", 0, 0, 0], ["Pt", "1c", 0.5, 0.5, 0], ["Pt", "1d", 0.5, 0.5, 0.5], ["Pt", "2h", 0.5, 0.5, 0.2458], ["Pt", "4i", 0, 0.5, 0.1171], ["Pt", "4i", 0, 0.5, 0.3729], ["Sn", "1b", 0, 0, 0.5], ["Sn", "2g", 0, 0, 0.2458]], "relaxed_in": "r²SCAN", "before_relaxation": {"source": "a calculated one from the Alexandria database", "space_group": "P4/mmm", "cell": {"a": 4.016, "c": 16.174}, "sites": [["V", "1a", 0, 0, 0], ["Pt", "1c", 0.5, 0.5, 0], ["Pt", "1d", 0.5, 0.5, 0.5], ["Pt", "2h", 0.5, 0.5, 0.2451], ["Pt", "4i", 0, 0.5, 0.1164], ["Pt", "4i", 0, 0.5, 0.3728], ["Sn", "1b", 0, 0, 0.5], ["Sn", "2g", 0, 0, 0.246]]}}, "notes_on_the_results": {"notes": ["The relaxed crystal is itself among the listed phases, one from Alexandria.", "The magnetic order is undecided, since the lowest states are too close to rank with confidence."]}, "run_times": {"relaxation_and_ground_state": ["The learned potential PET-OMat, first guess at the structure, which DFT may not use (16 atoms): 16 s on 4 vCPUs (AMD EPYC).", "Our DFT code, r²SCAN single point, 2 runs (16 atoms): 24 s (32 k-points, spin-polarised) and 24 s (243 k-points, light settings) on 4 vCPUs (Intel Xeon).", "Our DFT code, r²SCAN single point, 13 runs (spin-polarised): from 7 s (16 atoms, 200 k-points, light settings) to 2.3 min (32 atoms, 576 k-points) on 16 vCPUs, summing to 8.5 min.", "Our DFT code, r²SCAN relaxation (16 atoms, 243 k-points, spin-polarised, 5 steps): 13 s on 16 vCPUs (AMD EPYC).", "Our DFT code, r²SCAN single point with band energies (16 atoms, 1,152 k-points, bands at 111 k-points, spin-polarised): 69 s on 16 vCPUs (AMD EPYC).", "Our DFT code, r²SCAN single point with density of states (16 atoms, 98 k-points, 784-point k-mesh for the density of states, spin-polarised): 45 s on 16 vCPUs (Intel Xeon).", "Our DFT code, r²SCAN+SOC single point with density of states (16 atoms, 98 k-points, 784-point k-mesh for the density of states): 1.9 min on 16 vCPUs (Intel Xeon).", "Together these used 3.4 vCPU-hours."]}}